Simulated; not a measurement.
{"series": "MoH2(Cp)* → MoH2* + (Cp)* (Cp is cyclopentadienyl, C5H5), on the clean faces of conductors", "what_changes": "the face", "about": "These values are gathered from the members' own records, and the series may have further members that aren't given here. A pair of members is compared in the methods that have both. The methods disagree on it if two put it in opposite orders, each by more than any stated margin, and it's otherwise too close to tell if one is within that margin. Signs are counted likewise. A percentage is null where the mean size is within the margin. Agreement between methods doesn't show that they're right.", "quantities": [{"quantity": "the reaction's energy, in eV", "methods_and_checks": ["Plane-wave PAW DFT. rev-vdW-DF2 made the structures and vibrations, from starts that learned potentials proposed, and r²SCAN+rVV10, optB88-vdW and RPBE are single points on those structures. optB88-vdW is close kin to rev-vdW-DF2, so their agreement shows little, and RPBE has no dispersion, so it binds large fragments too weakly. A star marks what is adsorbed. Each fragment is alone in its cell on a clean face, where a film that grows is crowded and rough. Energies are electronic, with no zero-point energy unless they say so. Against 9 binding energies of H, O and small molecules on Ru, Rh and Ir, derived from measurements, the mean absolute error was 0.33 eV (29% of the mean size) in rev-vdW-DF2, 0.49 (43%) in r²SCAN+rVV10, 0.33 (29%) in optB88-vdW and 0.29 (25%) in RPBE. In rev-vdW-DF2, all of them were too strong. RPBE's error is mostly that of NH₃ and two alkanes, which it binds too weakly or not at all. In rev-vdW-DF2, 7 differences between them of over 0.2 eV (0.61 on average) were 25% off, and 100% had the right sign. So rev-vdW-DF2 missed our pass mark (0.2 eV and 25%, with differences under 50% off and 85% right in sign). Trends between faces are barely tested. No measured case had a halogen, a precursor or a large ligand, or was on Mo or a compound. In all 26 whole reactions that were checked against tabulated enthalpies (of metal halides, carbonyls and RuO₄), all four methods put the way from the gaseous precursor to the film too far uphill, by a mean 1.6 to 1.9 eV a molecule (47% to 57% of the mean size). Their spread doesn't show this error, and how it's shared among the steps is unknown."], "members": [{"member": "Mo(110)", "rev-vdW-DF2": 0.02, "r²SCAN+rVV10": 0.08, "optB88-vdW": 0.09, "RPBE": 0.55}, {"member": "Mo(111)", "rev-vdW-DF2": 0.04, "r²SCAN+rVV10": 0.07, "optB88-vdW": -0.01, "RPBE": 0.17}, {"member": "Mo(321)", "rev-vdW-DF2": -0.15, "r²SCAN+rVV10": -0.17, "optB88-vdW": -0.35, "RPBE": -0.7}, {"member": "Mo₃Si(110)", "rev-vdW-DF2": 1.74, "r²SCAN+rVV10": 1.83, "optB88-vdW": 1.65, "RPBE": 1.75}, {"member": "Mo₅Si₃(110)", "rev-vdW-DF2": 2.18, "r²SCAN+rVV10": 2.28, "optB88-vdW": 2.13, "RPBE": 2.3}, {"member": "hexagonal MoSi₂(10-11)", "note": "MoH2* moves an atom of the slab by 1.46 Å, so it doesn't simply lie on the face as that was cut. MoH2* has an atom of Mo sunk below the slab's outer ones, and lies 0.26 eV in rev-vdW-DF2 under its lowest pose without that. Sites under a face weren't sought, so another face's or fragment's may have been missed.", "rev-vdW-DF2": 2.23, "r²SCAN+rVV10": 2.18, "optB88-vdW": 2.11, "RPBE": 2.27}, {"member": "tetragonal MoSi₂(110)", "rev-vdW-DF2": 1.33, "r²SCAN+rVV10": 1.45, "optB88-vdW": 1.3, "RPBE": 1.63}, {"member": "tetragonal MoSi₂(112)", "note": "(Cp)* moves an atom of the slab by 1.29 Å, so it doesn't simply lie on the face as that was cut.", "rev-vdW-DF2": 0.7, "r²SCAN+rVV10": 0.59, "optB88-vdW": 0.56, "RPBE": 0.69}, {"member": "β-Mo₂N(001)", "rev-vdW-DF2": 0.61, "r²SCAN+rVV10": 0.69, "optB88-vdW": 0.59, "RPBE": 1.13}], "agreement": {"margin": 0.05, "all methods but RPBE": {"on_each_member's_sign": {"agree": 7, "disagree": 0, "too_close_to_tell": 2}, "on_each_pair's_order": {"agree": 33, "disagree": 1, "too_close_to_tell": 2}}, "all methods": {"on_each_member's_sign": {"agree": 7, "disagree": 0, "too_close_to_tell": 2}, "on_each_pair's_order": {"agree": 33, "disagree": 1, "too_close_to_tell": 2}}, "r²SCAN+rVV10 against rev-vdW-DF2": {"on_each_member's_sign": {"agree": 7, "disagree": 0, "too_close_to_tell": 2}, "on_each_pair's_order": {"agree": 33, "disagree": 1, "too_close_to_tell": 2}, "mean_difference": 0.0333, "mean_absolute_difference_as_percent_of_the_mean_size": 7.3, "mean_absolute_difference_in_changes_between_members_as_percent_of_their_mean_size": 8.2}, "optB88-vdW against rev-vdW-DF2": {"on_each_member's_sign": {"agree": 7, "disagree": 0, "too_close_to_tell": 2}, "on_each_pair's_order": {"agree": 33, "disagree": 0, "too_close_to_tell": 3}, "mean_difference": -0.07, "mean_absolute_difference_as_percent_of_the_mean_size": 8.6, "mean_absolute_difference_in_changes_between_members_as_percent_of_their_mean_size": 8.3}, "RPBE against rev-vdW-DF2": {"on_each_member's_sign": {"agree": 7, "disagree": 0, "too_close_to_tell": 2}, "on_each_pair's_order": {"agree": 33, "disagree": 1, "too_close_to_tell": 2}, "mean_difference": 0.121, "mean_absolute_difference_as_percent_of_the_mean_size": 24.6, "mean_absolute_difference_in_changes_between_members_as_percent_of_their_mean_size": 32.7}}}, {"quantity": "the barrier, as the rise from the reactants to the highest of them, the top and the products, in eV", "methods_and_checks": ["Plane-wave PAW DFT. rev-vdW-DF2 made the structures and vibrations, from starts that learned potentials proposed, and r²SCAN+rVV10, optB88-vdW and RPBE are single points on those structures. optB88-vdW is close kin to rev-vdW-DF2, so their agreement shows little, and RPBE has no dispersion, so it binds large fragments too weakly. A star marks what is adsorbed. Each fragment is alone in its cell on a clean face, where a film that grows is crowded and rough. Energies are electronic, with no zero-point energy unless they say so. Against 15 barriers of small molecules on Ru, Rh, Ir and NiAl, derived from measurements (three are those of functionals that match molecular beams, one of them RPBE), the mean absolute error was 0.41 eV (46% of the mean size) in rev-vdW-DF2, 0.50 (55%) in r²SCAN+rVV10, 0.35 (39%) in optB88-vdW and 0.16 (18%) in RPBE. On average rev-vdW-DF2 put the 7 from the gas 0.56 eV (77%) too low, the 5 splittings on the surface 0.29 eV (31%) too low and the 3 recombinations 0.28 eV (22%) too high. In rev-vdW-DF2, 29 differences between them of over 0.2 eV (0.87 on average) were 58% off, and 86% had the right sign. So rev-vdW-DF2 missed our pass mark (0.2 eV and 25%, with differences under 50% off and 85% right in sign). RPBE met it. Trends between faces are barely tested. No measured case had a halogen, a precursor or a large ligand, or was on Mo or a silicide. In all 26 whole reactions that were checked against tabulated enthalpies (of metal halides, carbonyls and RuO₄), all four methods put the way from the gaseous precursor to the film too far uphill, by a mean 1.6 to 1.9 eV a molecule (47% to 57% of the mean size). Their spread doesn't show this error, and how it's shared among the steps is unknown."], "members": [{"member": "Mo(110)", "rev-vdW-DF2": 0.39, "r²SCAN+rVV10": 0.43, "optB88-vdW": 0.49, "RPBE": 0.98}, {"member": "Mo(111)", "rev-vdW-DF2": 0.86, "r²SCAN+rVV10": 0.89, "optB88-vdW": 0.9, "RPBE": 1.24}, {"member": "Mo(321)", "rev-vdW-DF2": 1.35, "r²SCAN+rVV10": 1.48, "optB88-vdW": 1.17, "RPBE": 1.2}, {"member": "Mo₃Si(110)", "rev-vdW-DF2": 2.42, "r²SCAN+rVV10": 2.59, "optB88-vdW": 2.27, "RPBE": 2.47}, {"member": "Mo₅Si₃(110)", "note": "On a rigid slab the saddle has no imaginary mode, so its lowest one is left out of the rates. ", "rev-vdW-DF2": 2.46, "r²SCAN+rVV10": 2.61, "optB88-vdW": 2.38, "RPBE": 2.61}, {"member": "tetragonal MoSi₂(110)", "rev-vdW-DF2": 1.93, "r²SCAN+rVV10": 2.13, "optB88-vdW": 1.76, "RPBE": 2.02}, {"member": "tetragonal MoSi₂(112)", "note": "The saddle's mode hardly changes the reacting Mo–C distance, so it's mainly another motion, such as a turn, a slide or an approach to the slab. (Cp)* moves an atom of the slab by 1.29 Å, so it doesn't simply lie on the face as that was cut. ", "rev-vdW-DF2": 1.73, "r²SCAN+rVV10": 1.76, "optB88-vdW": 1.62, "RPBE": 1.69}, {"member": "β-Mo₂N(001)", "note": "On the lowest proposed path DFT found no saddle, and its products relaxed straight back to the reactants. The path may rise further, so the barrier is a lower bound for it.", "rev-vdW-DF2": 1.37, "r²SCAN+rVV10": 1.39, "optB88-vdW": 1.24, "RPBE": 1.45}], "agreement": {"margin": 0.05, "all methods but RPBE": {"on_each_member's_sign": {"agree": 8, "disagree": 0}, "on_each_pair's_order": {"agree": 26, "disagree": 1, "too_close_to_tell": 1}}, "all methods": {"on_each_member's_sign": {"agree": 8, "disagree": 0}, "on_each_pair's_order": {"agree": 25, "disagree": 1, "too_close_to_tell": 2}}, "r²SCAN+rVV10 against rev-vdW-DF2": {"on_each_member's_sign": {"agree": 8, "disagree": 0}, "on_each_pair's_order": {"agree": 26, "disagree": 0, "too_close_to_tell": 2}, "mean_difference": 0.0962, "mean_absolute_difference_as_percent_of_the_mean_size": 6.2, "mean_absolute_difference_in_changes_between_members_as_percent_of_their_mean_size": 9.9}, "optB88-vdW against rev-vdW-DF2": {"on_each_member's_sign": {"agree": 8, "disagree": 0}, "on_each_pair's_order": {"agree": 26, "disagree": 0, "too_close_to_tell": 2}, "mean_difference": -0.085, "mean_absolute_difference_as_percent_of_the_mean_size": 7.7, "mean_absolute_difference_in_changes_between_members_as_percent_of_their_mean_size": 13.3}, "RPBE against rev-vdW-DF2": {"on_each_member's_sign": {"agree": 8, "disagree": 0}, "on_each_pair's_order": {"agree": 25, "disagree": 0, "too_close_to_tell": 3}, "mean_difference": 0.144, "mean_absolute_difference_as_percent_of_the_mean_size": 12.2, "mean_absolute_difference_in_changes_between_members_as_percent_of_their_mean_size": 31.1}}}]}